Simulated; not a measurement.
{"step": "BH3* → BH2* + H*", "covered_by": "acac*, 3 in the cell, or 1.6 a nm²", "abbreviations": {"acac": "acetylacetonate, C5H7O2"}, "face": "Ir(211)", "about": "Part of a network of reactions for the thermal atomic layer deposition of Ir on itself. The slab was cut from the crystal at rev-vdW-DF2's lattice (a = 3.859 Å), and is 8.5 Å thick, with its lowest 50% of atoms held. It has (111) terraces three atoms wide, between (100) steps. In rev-vdW-DF2's tests of this slab with Cl, CO and an adatom, a finer k-mesh than the energies' moved an energy of adsorption by up to 0.008 eV (0.4%), a wider cell (where the site was the same) by 0.009 eV (0.5%), and more held layers by 0.02 eV (1.2%), where the percentages are of those energies' mean size.", "method": "Plane-wave PAW DFT in our DFT code. rev-vdW-DF2 made the structures and vibrations, from starts that learned potentials proposed, and r²SCAN+rVV10, optB88-vdW and RPBE are single points on those structures. optB88-vdW is close kin to rev-vdW-DF2, so their agreement shows little. RPBE has no dispersion, so it binds large fragments too weakly, to the slab and to each other. A star marks what is adsorbed. Energies are electronic, with no zero-point energy unless they say so. PET-MAD ran with D3 dispersion. The slab is Ir120, with its lowest 60 atoms held, in a cell of 1.82 nm² by 27.5 Å, with a dipole correction. Its k-mesh is 2×2 shifted for structures and 2×2 shifted for energies, which are extrapolated from a Gaussian smearing of 0.2 eV. Each energy had a search for lower electronic states. rev-vdW-DF2's also tested for a magnet, and the other methods have spin only where it found one. In a bond or a structure the slab's atoms are marked (s) and the layer's (l), and z is from the slab's highest atom under the layer alone. Atoms count as bonded within 1.22 times the sum of their covalent radii plus 0.1 Å, and hollows of different stacking aren't told apart. Wavenumbers are with the slab held still, so by the reduced mass the stretch of a bond to one of its atoms is too low, by up to about half where that atom is much the lighter. The layer is held still too, so the stretch of a heavy atom's bond to one of its light atoms can be several times too low. The layer's copies are spectators, and whatever the equation names is added to them. Every structure has that same count, which stay whole on the slab but are arranged anew, and its energy is taken against the layer alone, as its own search arranged it, which needn't be the lowest way. What is added can squeeze the spectators into the rest of a small cell, which can cost more than on a wide face at this coverage. Only a metal atom that is added, bare or in a complex, may bond to spectators, and not if one of its ligands is their like. Any other bond to one counts as another species, and so as another step. Whether such a layer would form, or last at a process's temperature, isn't tested here. Each reactant and product is at its lowest found, in a cell of its own with the whole layer.", "the_layer_alone_in_rev-vdW-DF2": {"copies_by_their_bonds": {"C to 1 Ir (×2); O to 1 Ir (×2)": 2, "C to 1 Ir (×3); O to 1 Ir (×2)": 1}}, "search": "The learned potential PET-MAD began 18 scans and 40 guesses with the bonds half made, tried tops in 80 further arrangements of the spectators, and refined the lowest. DFT tried 3 of its lowest paths, and a lower one may exist. Moves between sites, of the spectators too, are taken to be faster than the step.", "known_errors": ["Against 15 barriers of small molecules on Ru, Rh, Ir and NiAl, derived from measurements (three are those of functionals that match molecular beams, one of them RPBE), the mean absolute error was 0.41 eV (46% of the mean size) in rev-vdW-DF2, 0.50 (55%) in r²SCAN+rVV10, 0.35 (39%) in optB88-vdW and 0.16 (18%) in RPBE. On average rev-vdW-DF2 put the 7 from the gas 0.56 eV (77%) too low, the 5 splittings on the surface 0.29 eV (31%) too low and the 3 recombinations 0.28 eV (22%) too high. In rev-vdW-DF2, 29 differences between them of over 0.2 eV (0.87 on average) were 58% off, and 86% had the right sign. So rev-vdW-DF2 missed our pass mark (0.2 eV and 25%, with differences under 50% off and 85% right in sign). RPBE met it. Trends between faces are barely tested. No measured case had a halogen, a precursor or a large ligand, or was on Mo or a silicide.", "That check is of clean faces. Among spectators only two values were checked, water's binding among O on Ru and CO's barrier to burning among O on Rh (with 0.44 of a layer, against the measured 0.5), and the mean absolute error was 0.18 eV (20% of the mean size) in rev-vdW-DF2, 0.33 (37%) in r²SCAN+rVV10, 0.18 (21%) in optB88-vdW and 0.27 (30%) in RPBE. These are too few for a pass.", "A lower arrangement may exist. A fragment that is no step's reactant has seldom had such a start.", "Of 161 random states and tops on covered faces, a search twice as long from another seed found one lower by over 0.1 eV for 29 (18%), by 1.12 eV at most, and only a higher one for 25. It found one for 1 of the 2 that had none.", "In 14 random cases with no spin in the narrower cells, VASP's r²SCAN+rVV10 gave the saddles' heights over their two ends within 0.008 eV of this program's on average (1.0% of their mean size), and 0.04 eV at worst."], "outcome": "On the lowest proposed path DFT found no saddle, and its start relaxed straight to the products. The top is no stationary point: DFT relaxed it with its reacting coordinates held where PET-MAD's path was highest, and with springs on any other bond within the adsorbate that was about to part.", "reaction_energy_eV": {"covered": {"rev-vdW-DF2": -1.1, "r²SCAN+rVV10": -1.38, "optB88-vdW": -0.94, "RPBE": -1.03, "range": "0.44 eV, 40% of their mean size (0.44 eV without RPBE)", "signs": "agree"}, "clean": {"rev-vdW-DF2": -0.77, "r²SCAN+rVV10": -0.91, "optB88-vdW": -0.74, "RPBE": -0.8}}, "in_rev-vdW-DF2": {"apart": {"BH3*": "B to 2 Ir; H to 1 Ir", "BH2*": "B to 3 Ir; H to 1 Ir (×2)", "H*": "H to 2 Ir"}, "along_the_path": {"top": {"eV_against_the_top_on_the_structures_mesh": 0.0, "parting_B1–H2_Å": 1.35, "bonded": "B to 3 Ir; H to 1 Ir (×3)"}, "after": {"eV_against_the_top_on_the_structures_mesh": -0.51, "parting_B1–H2_Å": 2.28, "bonded": "B to 3 Ir; H to 1 Ir (×2)"}}, "at_the_top": {"bonds_to_the_slab_Å": {"B1–Ir(s)": [2.12, 2.12, 2.19], "H2–Ir(s)": [1.8], "H3–Ir(s)": [1.97], "H4–Ir(s)": [1.8]}, "own_bonds_Å": {"B1–H2": 1.35, "B1–H3": 1.29, "B1–H4": 1.35}, "bader_charge_e": -0.07, "bader_charges_e": {"B1": 1.01, "H2": -0.33, "H3": -0.41, "H4": -0.33}, "work_function_eV": {"the_layer_alone": 4.23, "with_it": 4.02}, "wavenumbers_cm-1": "71i 380 419 503 547 730 770 923 1171 1706 1742 1995", "to_the_nearest_spectators_Å": ["H3–H(l) 2.76", "H4–O(l) 3.34", "H3–H(l) 4.07"], "structure_Å": "B1 0.00 0.00 1.11; H2 0.31 1.20 1.66; H3 -1.26 -0.25 1.21; H4 0.75 -0.98 1.66; Ir(s) -1.12 -0.22 -0.75; Ir(s) 0.79 1.61 -0.03; Ir(s) 1.36 -1.17 -0.03; H(l) -2.40 1.54 2.97; O(l) 1.80 -4.12 2.04; H(l) -2.74 -3.91 2.21"}}, "notes": ["On the clean face's lowest proposed path DFT found no saddle, as it only falls towards the products, so there is no top to compare.", "Some of the clean face's values are from a cell of another width.", "Past the top further bonds part, to give BH* + 2 H*, so the path doesn't end at the equation's products.", "Where a top lies below the reactants or the products, the barrier is only the rise to the higher of those."], "doubts": ["The barrier to getting through the layer from the gas has no estimate here, and may be what limits this step.", "Some of these results are doubtful; see the notes after them."], "notes_on_the_results": {"doubts": ["In rev-vdW-DF2 3 of 5 starts of BH3* didn't stay as they were. The lowest of those became BH2* + H*, 0.77 eV below the given state, which may be short-lived.", "In rev-vdW-DF2 2 of 3 starts of BH3* on the clean face didn't stay as they were. The lowest of those became BH* + 2 H*, 1.56 eV below the given state, which may be short-lived.", "In rev-vdW-DF2 1 of 4 starts of BH2* didn't stay as they were. The lowest of those became BH* + H*, 0.34 eV below the given state, which may be short-lived.", "In rev-vdW-DF2 1 of 3 starts of BH2* on the clean face didn't stay as they were. The lowest of those became BH* + H*, 0.32 eV below the given state, which may be short-lived."]}, "run_times": ["a search for a fragment's layers with the learned potential PET-MAD (260 atoms): 10,130 s on 16 vCPUs (AMD EPYC).", "anneals by molecular dynamics, and relaxations with a learned potential, and not DFT (162 atoms): 131 s on one shared H100.", "relaxations with a learned potential, and not DFT (162 atoms): 2 s on one shared H100.", "rev-vdW-DF2 relaxation of a slab in our DFT code, 5 runs (162 atoms): 926 to 1,694 s each on 16 vCPUs (AMD EPYC, Intel Xeon).", "rev-vdW-DF2 single point on a slab in our DFT code, with a search for lower electronic states, 4 runs (162 to 166 atoms): 196 to 1,807 s each on 16 vCPUs (AMD EPYC, Intel Xeon).", "a search for a fragment's poses with the learned potential PET-MAD (124 atoms): 240 s on 16 vCPUs (AMD EPYC).", "a search for a step's saddles with the learned potential PET-MAD, 2 runs (124 to 166 atoms): 3,733 to 4,208 s each on 16 vCPUs (Intel Xeon).", "a search for a fragment's poses among spectators with the learned potential PET-MAD (166 atoms): 996 s on 16 vCPUs (Intel Xeon).", "rev-vdW-DF2 search for a saddle and its ends in our DFT code, with the learned potential PET-MAD choosing the steps (166 atoms): 17,191 s on 16 vCPUs (Intel Xeon).", "r²SCAN+rVV10 single point on a slab in our DFT code, with a search for lower electronic states, 2 runs (162 to 166 atoms): 329 to 373 s each on 16 vCPUs (AMD EPYC).", "optB88-vdW single point on a slab in our DFT code, with a search for lower electronic states, 2 runs (162 to 166 atoms): 160 to 302 s each on 16 vCPUs (AMD EPYC, Intel Xeon).", "RPBE single point on a slab in our DFT code, with a search for lower electronic states, 2 runs (162 to 166 atoms): 88 to 93 s each on 16 vCPUs (AMD EPYC).", "rev-vdW-DF2 force constants of an adsorbate by finite differences in our DFT code (166 atoms): 1,983 s on 16 vCPUs (Intel Xeon)."]}